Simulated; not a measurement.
{"formula": "CaPdZn", "space_group": "Pnma", "property": "Bader charges", "method": {"name": "r²SCAN, with Bader's analysis of the density", "program": "our DFT code", "known_error": "In our tests on over 100 crystals, our DFT code's and VASP's mean charges of an element differed by 0.01 e in the median, and by about 0.3 e at most, in perchlorates, where our DFT code's match a calculation with all the electrons."}, "notes": ["A Bader charge is not an oxidation state: in a salt it's usually smaller, and in an alloy it also counts how the atoms share the space.", "Our own script averages the atoms' charges, and gives any maximum of the density on a bond between two like atoms of a non-metal or metalloid to those atoms.", "Electrons between the atoms, as in an electride, count as an atom's unless the density has a maximum there."], "values": {"mean_charges_e": {"Ca": 1.37, "Pd": -1.24, "Zn": -0.13}, "mean_basin_volumes_Å3": {"Ca": 14.0, "Pd": 27.3, "Zn": 18.6}}, "structure": {"cell": {"a": 7.127, "b": 4.401, "c": 7.628}, "sites": [["Ca", "4c", 0.0099, 0.25, 0.1935], ["Pd", "4c", 0.2975, 0.25, 0.9012], ["Zn", "4c", 0.1698, 0.25, 0.5801]], "relaxed_in": "r²SCAN", "starting_structure": "a calculated one from the Materials Project"}, "ground_state": {"method": "r²SCAN", "program": "our DFT code", "energy_above_hull_meV_per_atom": 0, "magnetic_order": "none"}, "run_times": {"this_property": ["Our DFT code, r²SCAN single point with Bader charges (12 atoms, 400 k-points): 12 s on 16 vCPUs (AMD EPYC)."]}}